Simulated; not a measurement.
{"formula": "K3Sm2ErS6", "space_group": "C2/m", "property": "relaxed structure and formation energy", "method": {"name": "r²SCAN+rVV10", "program": "our DFT code"}, "notes": ["A learned potential took the relaxation's first steps, and DFT finished it. No distortion of lower symmetry was looked for, except any that an order of spins or orbitals brings, so the crystal may be unstable against one.", "The hull is built from a list of measured and predicted phases of these elements, in the same method. Most of those were relaxed by a learned potential and then loosely by DFT, which in a few left the potential's cell as it was.", "A label such as K1 counts that element's sites, in the structure's order.", "The formation energy is relative to bcc K, rhombohedral Sm, hcp Er (taken without spin, though weak 5d moments would lower that metal by about 20 meV per atom in r²SCAN with 4f frozen) and orthorhombic S₈.", "Our list of phases has no other structure of this formula, so none was compared.", "Sm and Er are calculated as trivalent, with their 4f electrons held in the core, so those moments and levels are left out. Their PAW files are pslibrary's, regenerated with an added f projector that was set by agreement with VASP.", "Holding 4f in the core leaves false steps in formation energy from one lanthanide to the next. The energy above the hull mostly cancels these steps. A frozen 4f shell overstates the lanthanides' contraction. In our r²SCAN tests against measured cells, insulators' volumes were typically 2% too large with Pr or Nd and 1 to 2% too small with Dy to Tm, against 0.5% too large with Y, La or Lu. Sm's empty 4f level may really lie below the conduction band, and narrow the gap.", "The gap in r²SCAN+rVV10 is usually too narrow, unless a real 4f level lies inside it."], "values": {"formation_energy_eV_per_atom": -2.184, "energy_above_hull_meV_per_atom": 3, "band_gap_eV": 2.58, "gap_is_direct": false, "least_direct_gap_eV": 2.94, "density_g_per_cm3": 4.13, "volume_Å3_per_atom": 26.04, "magnetic_order_without_4f_moments": "none", "dimensions_of_bonding": 3, "is_polar": false, "nearest_neighbours_Å": {"Er–S": 2.74, "Sm–S": 2.81, "K–S": 3.16}, "neighbours": {"K1": "6 S (4 at 3.16 and 2 at 3.21 Å) [KS₆ octahedron, angles 78 to 102°]", "K2": "6 S (4 at 3.16 and 2 at 3.21 Å) [KS₆ octahedron, angles 78 to 101°]", "Sm": "6 S at 2.81 Å [SmS₆ octahedron, angles 84 to 94°]", "Er": "6 S at 2.74 Å [ErS₆ octahedron]", "S1": "1 Er at 2.74 Å, 2 Sm at 2.81 Å and 3 K (2 at 3.16 and 1 at 3.21 Å)", "S2": "1 Er at 2.74 Å, 2 Sm at 2.81 Å and 3 K (2 at 3.16 and 1 at 3.21 Å)"}, "lowest_mixture_of_other_formulas": [{"formula": "KSmS2", "space_group": "R-3m", "share_of_atoms": 0.667, "formation_energy_eV_per_atom": -2.176, "structure_is_from": "the Materials Project"}, {"formula": "KErS2", "space_group": "R-3m", "share_of_atoms": 0.333, "formation_energy_eV_per_atom": -2.207, "structure_is_from": "the Materials Project"}], "energy_above_that_mixture_meV_per_atom": 3}, "structure": {"cell": {"a": 7.043, "b": 12.201, "c": 7.644, "beta": 107.9}, "sites": [["K", "2a", 0, 0, 0], ["K", "4g", 0, 0.3322, 0], ["Sm", "4h", 0, 0.1665, 0.5], ["Er", "2d", 0, 0.5, 0.5], ["S", "4i", 0.2432, 0, 0.7064], ["S", "8j", 0.2316, 0.3371, 0.7062]], "relaxed_in": "r²SCAN+rVV10", "before_relaxation": {"source": "a calculated one from the Alexandria database", "space_group": "C2/m", "cell": {"a": 7.104, "b": 12.304, "c": 7.754, "beta": 107.79}, "sites": [["K", "2a", 0, 0, 0], ["K", "4g", 0, 0.3325, 0], ["Sm", "4h", 0, 0.1666, 0.5], ["Er", "2d", 0, 0.5, 0.5], ["S", "4i", 0.242, 0, 0.7035], ["S", "8j", 0.2309, 0.337, 0.7036]]}}, "notes_on_the_results": {"notes": ["Through its 6 S, Sm shares edges with 3 Sm and 3 Er. Through its 6 S, Er shares edges with 6 Sm. That count leaves out K.", "No moments survive from a start with parallel spins.", "The band gap is indirect, from Γ to the zone-boundary point k = (0, 1, 0). The least direct gap lies at a point near k = (0, 0.89, 0). Here k is in the reciprocal axes of the conventional cell."], "on_the_method": {"known_error": "On compounds with a large volume per atom in our tests, it missed measured formation enthalpies by 0.06 eV per atom and volumes by 1.7% on average. Its competing phases and elements may have used any of our builds. Put on one zero, their energies agreed within 0.13 meV per atom in nine of ten, but about one magnetic run in fifty ended in another state."}}, "run_times": {"relaxation_and_ground_state": ["The learned potential PET-OMat, first guess at the structure, which DFT may not use (12 atoms): 11 s on 4 vCPUs (AMD EPYC).", "Our DFT code, r²SCAN+rVV10 single point (12 atoms, 32 k-points, spin-polarised): 23 s on 4 vCPUs (Intel Xeon).", "Our DFT code, r²SCAN+rVV10 single point (12 atoms, 135 k-points): 8 s on 16 vCPUs (Intel Xeon).", "Our DFT code, r²SCAN+rVV10 relaxation (12 atoms, 32 k-points, 5 steps): 8 s on 16 vCPUs (Intel Xeon).", "Our DFT code, r²SCAN+rVV10 single point with band energies (12 atoms, 40 k-points, bands at 77 k-points): 9 s on 16 vCPUs (Intel Xeon).", "Our DFT code, r²SCAN+rVV10 single point with band energies, 2 runs (12 atoms, 40 k-points): 16 s (bands at 18 k-points) and 16 s (bands at 17 k-points) on 4 vCPUs (Intel Xeon).", "Together these used 11 vCPU-minutes."]}}